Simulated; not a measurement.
{"formula": "Sr2RhO4", "space_group": "I4_1/acd", "property": "shifts of the vibrations at Γ with pressure", "method": {"name": "harmonic modes at Γ, from force constants by displacements in r²SCAN, in cells with 2% less and more volume, with the shape and atoms relaxed, in the same magnetic order", "program": "The DFT code, with our own scripts for the modes and their slopes", "known_error": "In our only test on a metal, Sb, the slope was nearly twice the measured one, while in 14 insulators without moments, half of 62 measured slopes, all under 10 cm⁻¹ per GPa, were met within 0.4."}, "notes": ["A Grüneisen parameter is −d ln ν/d ln V, and a slope is that times the frequency over the bulk modulus, both at zero pressure and 0 K.", "In our tests, two codes' Grüneisen parameters differed by up to 0.15 for lines above 170 cm⁻¹, and mostly by up to 0.4 for those from 90 to 150, and none under 90 was compared. For a line near 90 cm⁻¹ that pressure softens fast, they were −5.9 and −4.4.", "In our tests on 20 non-magnetic metals in r²SCAN, 1.5 times the k-points along each axis changed the highest line's Grüneisen parameter by 3% or less in 18, and by 10 and 14% in the other two.", "The k-points can move a metal's low modes far: in our tests a denser mesh raised one by half in one metal, and made a large imaginary one real in another.", "The remaining notes are on the crystal's structure and ground state.", "Without a U, r²SCAN can turn an insulating oxide or halide with moments into a metal.", "r²SCAN can give a metal moments that are too large, or that the real one lacks, and can choose the wrong order."], "caution": "Some of these results are doubtful; see the notes after them.", "values": {"highest_mode_slope_cm-1_per_GPa": 8.8, "highest_mode_gruneisen_parameter": 1.8, "least_gruneisen_parameter_of_modes_from_50_cm-1": -0.2, "modes": [{"frequency_cm-1": 56, "symmetry": "Eu", "allowed_in": "infrared", "gruneisen_parameter": 1.8, "slope_cm-1_per_GPa": 0.7, "kinetic_energy_and_motion": "Sr 84%, O 16%"}, {"frequency_cm-1": 67, "symmetry": "Eg", "allowed_in": "Raman", "gruneisen_parameter": -0.2, "slope_cm-1_per_GPa": -0.1, "kinetic_energy_and_motion": "Sr 42%, Rh 38%, O 20%"}, {"frequency_cm-1": 80, "symmetry": "Eg", "allowed_in": "Raman", "gruneisen_parameter": 2.5, "slope_cm-1_per_GPa": 1.5, "kinetic_energy_and_motion": "Sr 77%, O 23%"}, {"frequency_cm-1": 103, "symmetry": "Eu", "allowed_in": "infrared", "gruneisen_parameter": 2.4, "slope_cm-1_per_GPa": 1.8, "kinetic_energy_and_motion": "Sr 84%"}, {"frequency_cm-1": 104, "symmetry": "Eg", "allowed_in": "Raman", "gruneisen_parameter": 2.4, "slope_cm-1_per_GPa": 1.9, "kinetic_energy_and_motion": "Sr 89%"}, {"frequency_cm-1": 117, "symmetry": "Eu", "allowed_in": "infrared", "gruneisen_parameter": 3.2, "slope_cm-1_per_GPa": 2.7, "kinetic_energy_and_motion": "Sr 75%, O 20%"}, {"frequency_cm-1": 120, "symmetry": "Eg", "allowed_in": "Raman", "gruneisen_parameter": 3.0, "slope_cm-1_per_GPa": 2.6, "kinetic_energy_and_motion": "Sr 83%"}, {"frequency_cm-1": 133, "symmetry": "A2g", "allowed_in": "neither Raman nor infrared", "gruneisen_parameter": 1.9, "slope_cm-1_per_GPa": 1.8, "kinetic_energy_and_motion": "Sr 92%"}, {"frequency_cm-1": 134, "symmetry": "B1u", "allowed_in": "neither Raman nor infrared", "gruneisen_parameter": 1.9, "slope_cm-1_per_GPa": 1.8, "kinetic_energy_and_motion": "Sr 92%"}, {"frequency_cm-1": 134, "symmetry": "B1g", "allowed_in": "Raman", "gruneisen_parameter": 3.4, "slope_cm-1_per_GPa": 3.4, "kinetic_energy_and_motion": "Rh 42%, Sr 40%, O 18%"}, {"frequency_cm-1": 143, "symmetry": "B2u", "allowed_in": "neither Raman nor infrared", "gruneisen_parameter": 1.3, "slope_cm-1_per_GPa": 1.3, "kinetic_energy_and_motion": "Sr 90%"}, {"frequency_cm-1": 147, "symmetry": "Eu", "allowed_in": "infrared", "gruneisen_parameter": 1.8, "slope_cm-1_per_GPa": 2.0, "kinetic_energy_and_motion": "Sr 57%, Rh 29%"}, {"frequency_cm-1": 149, "symmetry": "Eg", "allowed_in": "Raman", "gruneisen_parameter": 2.1, "slope_cm-1_per_GPa": 2.3, "kinetic_energy_and_motion": "Sr 60%, Rh 27%"}, {"frequency_cm-1": 163, "symmetry": "A1u", "allowed_in": "neither Raman nor infrared", "gruneisen_parameter": 1.1, "slope_cm-1_per_GPa": 1.3, "kinetic_energy_and_motion": "Sr 83%"}, {"frequency_cm-1": 163, "symmetry": "B2g", "allowed_in": "Raman", "gruneisen_parameter": 1.1, "slope_cm-1_per_GPa": 1.3, "kinetic_energy_and_motion": "Sr 83%"}, {"frequency_cm-1": 181, "symmetry": "A1g", "allowed_in": "Raman", "gruneisen_parameter": 1.09, "slope_cm-1_per_GPa": 1.4, "kinetic_energy_and_motion": "Sr 75%, O 25%"}, {"frequency_cm-1": 190, "symmetry": "B1g", "allowed_in": "Raman", "gruneisen_parameter": 1.03, "slope_cm-1_per_GPa": 1.4, "kinetic_energy_and_motion": "Sr 54%, Rh 43%"}, {"frequency_cm-1": 203, "symmetry": "Eu", "allowed_in": "infrared", "gruneisen_parameter": 1.27, "slope_cm-1_per_GPa": 1.9, "kinetic_energy_and_motion": "O 68%, Sr 30%"}, {"frequency_cm-1": 205, "symmetry": "A2u", "allowed_in": "infrared", "gruneisen_parameter": 2.08, "slope_cm-1_per_GPa": 3.1, "kinetic_energy_and_motion": "Sr 47%, Rh 46%"}, {"frequency_cm-1": 208, "symmetry": "Eg", "allowed_in": "Raman", "gruneisen_parameter": 1.32, "slope_cm-1_per_GPa": 2.0, "kinetic_energy_and_motion": "O 64%, Sr 34%"}, {"frequency_cm-1": 212, "symmetry": "B2g", "allowed_in": "Raman", "gruneisen_parameter": 1.27, "slope_cm-1_per_GPa": 2.0, "kinetic_energy_and_motion": "Rh 76%, Sr 17%"}, {"frequency_cm-1": 212, "symmetry": "A1u", "allowed_in": "neither Raman nor infrared", "gruneisen_parameter": 1.28, "slope_cm-1_per_GPa": 2.0, "kinetic_energy_and_motion": "Rh 76%, Sr 17%"}, {"frequency_cm-1": 229, "symmetry": "Eu", "allowed_in": "infrared", "gruneisen_parameter": 1.64, "slope_cm-1_per_GPa": 2.7, "kinetic_energy_and_motion": "O 86%"}, {"frequency_cm-1": 237, "symmetry": "Eg", "allowed_in": "Raman", "gruneisen_parameter": 1.55, "slope_cm-1_per_GPa": 2.7, "kinetic_energy_and_motion": "O 63%, Rh 31%"}, {"frequency_cm-1": 240, "symmetry": "Eu", "allowed_in": "infrared", "gruneisen_parameter": 1.52, "slope_cm-1_per_GPa": 2.7, "kinetic_energy_and_motion": "O 64%, Rh 28%"}, {"frequency_cm-1": 245, "symmetry": "Eg", "allowed_in": "Raman", "gruneisen_parameter": 1.39, "slope_cm-1_per_GPa": 2.5, "kinetic_energy_and_motion": "O 92%"}, {"frequency_cm-1": 251, "symmetry": "B2u", "allowed_in": "neither Raman nor infrared", "gruneisen_parameter": 0.57, "slope_cm-1_per_GPa": 1.1, "kinetic_energy_and_motion": "O 91%"}, {"frequency_cm-1": 257, "symmetry": "A1g", "allowed_in": "Raman", "gruneisen_parameter": 1.47, "slope_cm-1_per_GPa": 2.8, "kinetic_energy_and_motion": "O 75%, Sr 25%"}, {"frequency_cm-1": 289, "symmetry": "Eu", "allowed_in": "infrared", "gruneisen_parameter": 1.06, "slope_cm-1_per_GPa": 2.2, "kinetic_energy_and_motion": "O 87%"}, {"frequency_cm-1": 299, "symmetry": "Eg", "allowed_in": "Raman", "gruneisen_parameter": 1.03, "slope_cm-1_per_GPa": 2.2, "kinetic_energy_and_motion": "O 89%"}, {"frequency_cm-1": 337, "symmetry": "Eg", "allowed_in": "Raman", "gruneisen_parameter": 1.09, "slope_cm-1_per_GPa": 2.7, "kinetic_energy_and_motion": "O 71%, Rh 26%"}, {"frequency_cm-1": 338, "symmetry": "Eu", "allowed_in": "infrared", "gruneisen_parameter": 1.08, "slope_cm-1_per_GPa": 2.7, "kinetic_energy_and_motion": "O 71%, Rh 26%"}, {"frequency_cm-1": 348, "symmetry": "Eg", "allowed_in": "Raman", "gruneisen_parameter": 0.99, "slope_cm-1_per_GPa": 2.5, "kinetic_energy_and_motion": "O 78%, Rh 20%"}, {"frequency_cm-1": 348, "symmetry": "Eu", "allowed_in": "infrared", "gruneisen_parameter": 0.99, "slope_cm-1_per_GPa": 2.5, "kinetic_energy_and_motion": "O 78%, Rh 20%"}, {"frequency_cm-1": 353, "symmetry": "A2g", "allowed_in": "neither Raman nor infrared", "gruneisen_parameter": 0.73, "slope_cm-1_per_GPa": 1.9, "kinetic_energy_and_motion": "O 92%"}, {"frequency_cm-1": 353, "symmetry": "B1u", "allowed_in": "neither Raman nor infrared", "gruneisen_parameter": 0.73, "slope_cm-1_per_GPa": 1.9, "kinetic_energy_and_motion": "O 92%"}, {"frequency_cm-1": 379, "symmetry": "A2u", "allowed_in": "infrared", "gruneisen_parameter": 0.7, "slope_cm-1_per_GPa": 1.9, "kinetic_energy_and_motion": "O 78%, Rh 20%"}, {"frequency_cm-1": 384, "symmetry": "Eg", "allowed_in": "Raman", "gruneisen_parameter": 0.24, "slope_cm-1_per_GPa": 0.7, "kinetic_energy_and_motion": "O 80%, Rh 19%"}, {"frequency_cm-1": 384, "symmetry": "Eu", "allowed_in": "infrared", "gruneisen_parameter": 0.24, "slope_cm-1_per_GPa": 0.7, "kinetic_energy_and_motion": "O 80%, Rh 19%"}, {"frequency_cm-1": 390, "symmetry": "B2g", "allowed_in": "Raman", "gruneisen_parameter": -0.12, "slope_cm-1_per_GPa": -0.3, "kinetic_energy_and_motion": "O 98%"}, {"frequency_cm-1": 390, "symmetry": "A1u", "allowed_in": "neither Raman nor infrared", "gruneisen_parameter": -0.12, "slope_cm-1_per_GPa": -0.3, "kinetic_energy_and_motion": "O 98%"}, {"frequency_cm-1": 398, "symmetry": "B1g", "allowed_in": "Raman", "gruneisen_parameter": 0.78, "slope_cm-1_per_GPa": 2.2, "kinetic_energy_and_motion": "O 93%"}, {"frequency_cm-1": 443, "symmetry": "A2u", "allowed_in": "infrared", "gruneisen_parameter": 1.88, "slope_cm-1_per_GPa": 6.1, "kinetic_energy_and_motion": "O 97%; stretches Rh–O"}, {"frequency_cm-1": 459, "symmetry": "B2g", "allowed_in": "Raman", "gruneisen_parameter": 1.83, "slope_cm-1_per_GPa": 6.1, "kinetic_energy_and_motion": "O 91%; stretches Rh–O"}, {"frequency_cm-1": 459, "symmetry": "A1u", "allowed_in": "neither Raman nor infrared", "gruneisen_parameter": 1.83, "slope_cm-1_per_GPa": 6.1, "kinetic_energy_and_motion": "O 91%; stretches Rh–O"}, {"frequency_cm-1": 461, "symmetry": "B1u", "allowed_in": "neither Raman nor infrared", "gruneisen_parameter": 2.28, "slope_cm-1_per_GPa": 7.7, "kinetic_energy_and_motion": "O 100%; stretches Rh–O"}, {"frequency_cm-1": 461, "symmetry": "A2g", "allowed_in": "neither Raman nor infrared", "gruneisen_parameter": 2.27, "slope_cm-1_per_GPa": 7.7, "kinetic_energy_and_motion": "O 100%; stretches Rh–O"}, {"frequency_cm-1": 470, "symmetry": "B2u", "allowed_in": "neither Raman nor infrared", "gruneisen_parameter": 2.26, "slope_cm-1_per_GPa": 7.8, "kinetic_energy_and_motion": "O 99%; stretches Rh–O"}, {"frequency_cm-1": 529, "symmetry": "A1g", "allowed_in": "Raman", "gruneisen_parameter": 1.4, "slope_cm-1_per_GPa": 5.4, "kinetic_energy_and_motion": "O 99%; stretches Rh–O"}, {"frequency_cm-1": 543, "symmetry": "B1g", "allowed_in": "Raman", "gruneisen_parameter": 6.73, "slope_cm-1_per_GPa": 26.7, "kinetic_energy_and_motion": "O 100%; stretches Rh–O"}, {"frequency_cm-1": 543, "symmetry": "A2u", "allowed_in": "infrared", "gruneisen_parameter": 6.78, "slope_cm-1_per_GPa": 26.9, "kinetic_energy_and_motion": "O 100%; stretches Rh–O"}, {"frequency_cm-1": 563, "symmetry": "B1g", "allowed_in": "Raman", "gruneisen_parameter": 1.13, "slope_cm-1_per_GPa": 4.6, "kinetic_energy_and_motion": "O 86%; stretches Rh–O"}, {"frequency_cm-1": 622, "symmetry": "Eu", "allowed_in": "infrared", "gruneisen_parameter": 2.31, "slope_cm-1_per_GPa": 10.5, "kinetic_energy_and_motion": "O 89%; stretches Rh–O"}, {"frequency_cm-1": 622, "symmetry": "Eg", "allowed_in": "Raman", "gruneisen_parameter": 2.31, "slope_cm-1_per_GPa": 10.5, "kinetic_energy_and_motion": "O 89%; stretches Rh–O"}, {"frequency_cm-1": 668, "symmetry": "A2g", "allowed_in": "neither Raman nor infrared", "gruneisen_parameter": 1.8, "slope_cm-1_per_GPa": 8.8, "kinetic_energy_and_motion": "O 100%; stretches Rh–O"}, {"frequency_cm-1": 668, "symmetry": "B1u", "allowed_in": "neither Raman nor infrared", "gruneisen_parameter": 1.8, "slope_cm-1_per_GPa": 8.8, "kinetic_energy_and_motion": "O 100%; stretches Rh–O"}], "bulk_modulus_GPa": 137, "percent_change_of_axes_for_1_percent_of_volume": {"a": 0.34, "c": 0.33}}, "structure": {"origin_choice": 2, "cell": {"a": 5.448, "c": 25.834}, "sites": [["Sr", "16d", 0, 0.25, 0.0508], ["Rh", "8a", 0, 0.25, 0.375], ["O", "16d", 0, 0.25, 0.2953], ["O", "16f", 0.2004, 0.4504, 0.125]], "relaxed_in": "r²SCAN", "starting_structure": "a calculated one from the Materials Project"}, "ground_state": {"method": "r²SCAN", "program": "dft", "energy_above_hull_meV_per_atom": 0, "magnetic_order": "ferromagnetic", "kind_of_order_is_decided_in_this_method": false}, "notes_on_the_results": {"notes": ["If it's really a metal, free electrons largely hide the infrared lines.", "A separate calculation of its harmonic spectrum, by frozen waves, found no imaginary mode at its own wavevectors.", "The remaining notes are on the crystal's structure and ground state.", "The magnetic order is undecided, since the lowest states are too close to rank with confidence.", "The Rh ions lie on a symmetry axis and, by a rough count from the net moment, may have their d level partly filled. Uniform strains that split it led to no clearly lower state, but no run started from a Jahn–Teller distortion that alternates from ion to ion. So r²SCAN could have missed a gap that needs such a distortion, or an order of the orbitals or charges.", "The ground state leaves out spin–orbit coupling, which is strong on Rh, and can change or remove the moments, and with them the order and any gap."]}, "run_times": {"this_property": ["r²SCAN relaxation in a fixed cell, 5 runs (28 atoms, 243 k-points, spin-polarised): from 23 s (1 step) to 60 s (5 steps) on 16 vCPUs (AMD EPYC), summing to 3.6 min.", "r²SCAN finite-difference Γ-point phonons with their ground state, 3 runs (28 atoms, 243 k-points, spin-polarised): 32 to 40 min each on 16 vCPUs (AMD EPYC), summing to 1.8 h.", "Together these used 29 vCPU-hours."]}}